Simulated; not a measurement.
{"formula": "K2Sr2UO6", "space_group": "C2/m", "property": "band gap", "method": {"name": "HSE06, without phonons or spin–orbit coupling, but for the values that name the coupling", "program": "dft", "known_error": "In our three tests on gaps that end in an empty f level, HSE06 without spin–orbit coupling lay 0 to 1.1 eV above the measured optical gap."}, "notes": ["HSE06's band edges were sought on its k-mesh, at points where the ground state's bands lie at or near their edges, and where its own levels pointed to a narrower gap. So a place that symmetry doesn't fix is usually taken from those bands, and is only rough.", "The change that spin–orbit coupling makes to the gap is from HSE06 made self-consistent with it.", "Coordinates of k are in the reciprocal axes of the conventional cell."], "values": {"band_gap_eV": 4.26, "gap_type": "indirect, but nearly direct", "valence_top_at": "near k = (0.35, 1, −0.06)", "conduction_bottom_at": "zone-boundary point k = (0.5, 0.5, −0.5)", "least_direct_gap_eV": 4.28, "least_direct_gap_at": "near k = (0.37, 1, −0.12)", "band_gap_with_spin_orbit_eV": 3.92, "gap_type_with_spin_orbit": "direct, or nearly so", "least_direct_gap_with_spin_orbit_eV": 3.92}, "structure": {"cell": {"a": 6.345, "b": 10.649, "c": 6.563, "beta": 108.35}, "sites": [["K", "4g", 0, 0.1695, 0], ["Sr", "4h", 0, 0.3375, 0.5], ["U", "2c", 0, 0, 0.5], ["O", "4i", 0.2139, 0, 0.3155], ["O", "8j", 0.1966, 0.1471, 0.6789]], "relaxed_in": "r²SCAN", "starting_structure": "a calculated one from the Alexandria database"}, "ground_state": {"method": "r²SCAN", "program": "dft", "energy_above_hull_meV_per_atom": 28, "band_gap_eV": 2.63, "band_gap_with_spin_orbit_eV": 2.29, "magnetic_order": "none"}, "run_times": {"this_property": ["HSE06 single point with band energies, 2 runs (11 atoms): 37 s (3×3×3 k-mesh, bands at 5 k-points) and 67 s (45 k-points, bands at 7 k-points) on 16 vCPUs (Intel Xeon).", "HSE06+SOC single point with band energies (11 atoms, 3×3×3 k-mesh, bands at 5 k-points): 2.1 min on 16 vCPUs (AMD EPYC).", "Together these used 61 vCPU-minutes."]}}